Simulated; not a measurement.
{"formula": "CaNiIrGa2", "space_group": "I-4m2", "property": "optical response and colour of a metal", "method": {"name": "r²SCAN", "program": "dft", "known_error": "In our tests on 21 metals, its reflectance near 633 nm missed the measured one by 4 percentage points in the median, but by 19 to 28 in copper, TiN and AuAl₂, and in an earlier test by 38 in VN."}, "notes": ["The spectrum is that of independent particles, without local fields or spin–orbit coupling. The free electrons' damping isn't calculated, but taken as 0.1 eV. The transitions between bands are smeared by 0.1 eV, and their lifetimes, which would smooth peaks and dips, are left out.", "A reflectance is a flat surface's at normal incidence, and the colour is that of its mirror reflection in daylight. They and ε are means over polarisations. The film is free-standing and has that mean ε, and the sunlight is AM1.5G. The sphere is far smaller than the wavelength, and a value for a range is a mean over photon energy. The dip is the lowest clear local minimum from 390 to 750 nm, and its place is only rough.", "The lowest plasmon is taken as the first energy at which ε₁ rises through zero with an ε₂ under 2, or under 5 if that zero is sharp. The strongest peak of energy loss can lie far higher. Over 8 eV ε₁ often grazes zero, so the plasmon can be many eV wide, and another zero could have counted. Its energy hasn't been tested against measurement."], "values": {"unscreened_plasma_energy_of_free_electrons_eV": 4.51, "least_unscreened_plasma_energy_over_polarisations_eV": 4.27, "polarisation_of_plasmon_and_onset": "along c", "lowest_plasmon_eV": 13.94, "interband_onset_eV": null, "reflectance_percent": {"450 nm": 47, "550 nm": 59, "633 nm": 56, "650 nm": 55}, "permittivity_at_633_nm": {"ε1": -3.9, "ε2": 21}, "dip_in_reflectance": {"wavelength_nm": 700, "reflectance_percent": 54}, "interband_ε2": {"0.5 eV": 60, "0.75 eV": 27, "1 eV": 23, "1.25 eV": 27, "1.5 eV": 21, "2 eV": 20, "3 eV": 9.8, "5 eV": 4.8}, "plasmonic_quality_−ε1/ε2_at_633_nm": 0.19, "colour_CIELAB": {"L*": 80, "a*": -3, "b*": 9, "C*": 9}, "sunlight_absorbed_by_an_opaque_piece_percent": 41, "daylight_through_a_10_nm_film_percent": 27, "width_of_hyperbolic_range_eV": 0.0, "absorption_of_a_small_sphere_in_water_um2_per_um3": {"400 to 700 nm": 20, "700 to 1350 nm": 6.7}, "mean_interband_ε2_from_800_to_2500_nm": 29}, "structure": {"cell": {"a": 4.06, "c": 10.496}, "sites": [["Ca", "2a", 0, 0, 0], ["Ni", "2c", 0, 0.5, 0.25], ["Ir", "2d", 0, 0.5, 0.75], ["Ga", "4e", 0, 0, 0.3754]], "relaxed_in": "r²SCAN", "starting_structure": "a calculated one from the Alexandria database"}, "ground_state": {"method": "r²SCAN", "program": "dft", "energy_above_hull_meV_per_atom": 26, "magnetic_order": "none"}, "notes_on_the_results": {"notes": ["The free electrons' plasma energy is 4.51 eV (4.3 across c and 5.0 along c). The plasmon is given for light polarised along c, where the crystal conducts best. That polarisation's ε₁ first rises through zero at 1.79 eV, but with an ε₂ of 10 that is too damped to count as a plasmon. The lowest zero that is sharp, or has little loss, is the plasmon at 13.94 eV.", "Up to 8 eV, the mean ε₂ of the transitions between bands has a local peak of 62 at 0.5 eV. For light polarised along c, the ε₂ of the transitions between bands is already over 1 at 0.3 eV, the lowest energy that is looked at, so no onset is given. A clear window, in which it stays under 1 just above the plasmon, is looked for only where the plasmon lies under 5 eV.", "At 633 nm, by axis, ε is −6.5 + 25i across c and 1.3 + 12i along c. Depending on the polarisation, it reflects 63% across c and 43% along c, a contrast of 19 points by the unrounded values.", "The absorption of a small sphere of it in water has no strong, clear peak between 0.5 and 5 eV, but rises to 74 μm² per μm³ by 5 eV. The sphere's plasmon needs ε₁ near −3.5 and a small ε₂.", "From 5.81 eV to 7.97 eV, ε₁ is negative for one polarisation and positive for another, and that is the widest of several such stretches. But to count as hyperbolic it has to be larger in size than ε₂ in both, and no such range is 0.05 eV wide. Within that stretch it comes nearest at 6.44 eV, where ε is 1.2 + 4.8i across c and −1.5 + 5.0i along c."]}, "run_times": {"this_property": ["r²SCAN single point with independent-particle optics (5 atoms, 864 k-points, 79 bands, k·p interpolation between the k-points): 59 s on 4 vCPUs (AMD EPYC)."]}}